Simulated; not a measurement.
{"formula": "Pa3As4", "space_group": "I-43d", "property": "magnetic moments under pressure", "method": {"name": "r²SCAN, from cells of slightly less and more volume with the shape and atoms relaxed, at 0 K", "program": "dft", "known_error": "In our tests of r²SCAN on three strongly magnetic metals, the net moment's fall with pressure was within 12% of the measured one in two of them, but three times too small in YFe₂, and in 29 crystals whose d ln m/d ln V was 1 or more, another meta-GGA found no magnetic order in half, and typically differed by a factor of two in the rest."}, "notes": ["The values leave out spin–orbit coupling.", "The remaining notes are on the crystal's structure and ground state.", "Few compounds of Pa have been made, so a missing competing phase is likelier than usual.", "A partly filled 5f shell has several states in r²SCAN, and a calculation can end in one that is up to 0.1 eV per atom above the lowest, with another gap and another ranking of the magnetic orders. In our tests, r²SCAN's volumes for metals with moments on uranium, plutonium or americium ran from 6% too small to 15% too large.", "The ground state's moments on protactinium are the spins alone, without the orbital moments that spin–orbit coupling brings. The real moments on protactinium, and their order, may be quite different, and in many such metals they vanish.", "DFT can miss strong correlation in the 5f bands of protactinium, so the real states at the Fermi level may be quite different.", "r²SCAN can give a metal moments that are too large, or that the real one lacks, and can choose the wrong order."], "caution": "Some of these results are doubtful; see the notes after them.", "values": {"log_moment_slope_with_log_volume": 1.64, "hydrostatic_bulk_modulus_GPa": 106}, "structure": {"cell": {"a": 8.6}, "sites": [["Pa", "12a", 0.375, 0, 0.25], ["As", "16c", 0.0782, 0.0782, 0.0782]], "relaxed_in": "r²SCAN", "starting_structure": "a calculated one from the Materials Project"}, "ground_state": {"method": "r²SCAN", "program": "dft", "energy_above_hull_meV_per_atom": 0, "magnetic_order": "ferromagnetic"}, "notes_on_the_results": {"notes": ["With 2% less and more volume (steps of 0.02 in ln V), and the shape and atoms relaxed, in the same magnetic order, the pressure changes by +2.22 and −2.02 GPa, which is a bulk modulus of 106 GPa.", "The integral of the spin density's size, which is 0.47 μB per atom, changes by −3.67% when squeezed and by +2.89% when stretched, so d ln m/d ln V is 1.64. The net moment changes by −0.076 and +0.050 μB per formula unit.", "Its elastic constants didn't settle whether the structure is mechanically stable, and these results are for it with its symmetry kept.", "The remaining notes are on the crystal's structure and ground state.", "Spin–orbit coupling takes the ground state's density of states at the Fermi level from 1.31 to 1.59 per eV per atom. So large a change may come from a sharp peak, and is then unreliable."]}, "run_times": {"this_property": ["r²SCAN relaxation in a fixed cell, 3 runs (14 atoms, 7×7×7 k-mesh, spin-polarised): from 89 s (1 step) to 2.6 min (3 steps) on 16 vCPUs (AMD EPYC), summing to 5.9 min."]}}